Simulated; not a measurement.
{"formula": "Cs2Au2SnS4", "space_group": "Fddd", "property": "orbital make-up of the electronic states", "method": {"name": "r²SCAN+rVV10, with Löwdin's projections of the states", "program": "our DFT code", "known_error": "In our tests on 61 crystals, our DFT code and VASP agreed within 0.05 eV on a centre and 1 point on a share nine times in ten, but another choice of orbitals often changes a share by 10 to 60% of itself, and typically moves a centre by 0.1 eV, or by 0.3 for an early metal's d and 0.7 for a metal's p."}, "notes": ["Our DFT code projects the states on free atoms' orbitals, made orthogonal by Löwdin's method, and our own script averages over energy, so counts and shares are approximate.", "A shell's centre is the mean energy of the middle 80% of its filled states, over all its element's atoms, and its marks are the means around their 10% and 90% points. Its count includes its share of the bonds, so a formally empty shell has one too.", "Energies are from the valence-band top, and states are counted down to −12 eV, or −17 for Cs 5p, Sn 5s, Sn 5p and S 3p. A shell may have gaps between its marks, so its centre is a mean and needn't be a level. Weight in a distant band can pull a mark far out, and the centre too.", "The shares of the highest filled and the lowest empty state are means over any states that are degenerate with them. Those within 0.3 eV can differ, since a flatter band nearby can outweigh that state.", "The rest of the states lies in shells that aren't named, such as most elements' outer s, or in no orbital, as between the atoms. Most metals' empty p shells aren't projected on, so their neighbours' counts and shares take in part of that weight.", "The empty d shell of Cs isn't projected on, so the other atoms' shares take in part of that weight.", "These states are calculated without spin–orbit coupling, which would split Au 5d, Cs 5p and Sn 5p.", "The remaining notes are on the crystal's structure and ground state.", "The gap in r²SCAN+rVV10 is typically 20 to 30% too narrow, by our tests.", "With spin–orbit coupling a gap in r²SCAN+rVV10 is usually too narrow, so it needn't be nearer the real one than the gap without."], "structure": {"origin_choice": 2, "cell": {"a": 6.146, "b": 14.191, "c": 24.404}, "sites": [["Cs", "16g", 0.125, 0.125, 0.3075], ["Au", "16g", 0.125, 0.125, 0.5605], ["Sn", "8a", 0.125, 0.125, 0.125], ["S", "32h", 0.0851, 0.2719, 0.4344]], "relaxed_in": "r²SCAN+rVV10", "starting_structure": "a measured one from the Crystallography Open Database"}, "values": {"filled_shells": {"Cs 5p": {"electrons_per_atom": 6.0, "centre_eV": -7.61, "lower_mark_eV": -7.8, "upper_mark_eV": -7.2}, "Au 5d": {"electrons_per_atom": 9.6, "centre_eV": -2.62, "lower_mark_eV": -4.3, "upper_mark_eV": -0.9}, "Sn 5s": {"electrons_per_atom": 1.2, "centre_eV": -7.91, "lower_mark_eV": -13.2, "upper_mark_eV": -4.2}, "Sn 5p": {"electrons_per_atom": 2.1, "centre_eV": null, "lower_mark_eV": null, "upper_mark_eV": -1.4}, "S 3p": {"electrons_per_atom": 4.8, "centre_eV": -2.05, "lower_mark_eV": -5.1, "upper_mark_eV": -0.3}}, "shares_within_0.3_eV_of_the_valence_band_top_percent": {"S 3p": 65, "Au 5d": 25, "Sn 5p": 1, "the rest": 8}, "shares_within_0.3_eV_of_the_conduction_band_bottom_percent": {"S 3p": 43, "Sn 5s": 26, "Au 5d": 5, "the rest": 26}, "shares_of_the_highest_filled_state_percent": {"S 3p": 66, "Au 5d": 27, "the rest": 7}, "shares_of_the_lowest_empty_state_percent": {"S 3p": 39, "Sn 5s": 24, "Au 5d": 6, "the rest": 31}}, "ground_state": {"method": "r²SCAN+rVV10", "program": "our DFT code", "energy_above_hull_meV_per_atom": 0, "magnetic_order": "none"}, "notes_on_the_results": {"notes": ["Part of Sn 5p lies far down, among the s bands, which pull its lower mark down to −12.3 eV, and can pull its centre too, which comes out at −5.39 eV, so neither is given as a value.", "The highest energy at which Cs 5p holds most of the states is −7.41 eV, and the next band begins 0.45 eV above that."]}, "run_times": {"this_property": ["Our DFT code, r²SCAN+rVV10 single point with density of states (18 atoms, 5×5×5 k-mesh, 10×10×10 k-mesh for the density of states): 79 s on 16 vCPUs (AMD EPYC)."]}}